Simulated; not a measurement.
{"formula": "BaSrMgAsP", "space_group": "Cmc2_1", "property": "electronic permittivity and Born charges", "method": {"name": "HSE06 perturbation theory, with the ions held, on the structure from r²SCAN+rVV10", "program": "dft", "known_error": "In our tests of HSE06 on 19 crystals without moments, the electronic permittivity was typically 2% from the measured one, and at worst 35% too low."}, "notes": ["The indices and the reflectance, at normal incidence, hold well below the gap and above the vibrations, and the polarisability is by Clausius and Mossotti's relation. A single permittivity is a mean over directions, and the single index and the reflectance follow from the mean electronic permittivity. The principal indices are listed lowest first, and the birefringence is their spread.", "Tensors have x along a and y in the plane of a and b, and a Born tensor is that of the atom at its site's listed position, with a row for each direction of the field.", "The structure's stability wasn't tested in HSE06.", "The remaining notes are on the crystal's structure and ground state.", "The gap in r²SCAN+rVV10 is typically 20 to 30% too narrow, by our tests."], "caution": "Some of these results are doubtful; see the notes after them.", "values": {"electronic_permittivity": 7.37, "refractive_index": 2.71, "principal_refractive_indices": [2.705, 2.71, 2.727], "birefringence": 0.022, "reflectance_below_the_gap": 0.213, "electronic_polarisability_Å3_per_formula_unit": 23.6, "electronic_permittivity_tensor": [[7.44, 0, 0], [0, 7.35, 0], [0, 0, 7.32]], "born_charges_e": [{"site": "Ba", "mean": 2.56, "tensor": [[2.38, 0, 0], [0, 3.09, 0.47], [0, 0.48, 2.21]]}, {"site": "Sr", "mean": 2.1, "tensor": [[2.31, 0, 0], [0, 1.67, 0.11], [0, 0.16, 2.3]]}, {"site": "Mg", "mean": 1.71, "tensor": [[1.94, 0, 0], [0, 1.59, 0.09], [0, -0.06, 1.61]]}, {"site": "As", "mean": -3.1, "tensor": [[-3.24, 0, 0], [0, -3.21, 0.07], [0, 0.04, -2.84]]}, {"site": "P", "mean": -3.27, "tensor": [[-3.39, 0, 0], [0, -3.13, -0.41], [0, -0.21, -3.28]]}]}, "structure": {"cell": {"a": 4.484, "b": 17.455, "c": 7.426}, "sites": [["Ba", "4a", 0, 0.1996, 0], ["Sr", "4a", 0, 0.0311, 0.3045], ["Mg", "4a", 0, 0.409, 0.155], ["As", "4a", 0, 0.1649, 0.5683], ["P", "4a", 0, 0.4462, 0.5091]], "relaxed_in": "r²SCAN+rVV10", "starting_structure": "a calculated one from the Open Quantum Materials Database"}, "ground_state": {"method": "r²SCAN+rVV10", "program": "dft", "energy_above_hull_meV_per_atom": 3, "magnetic_order": "none"}, "notes_on_the_results": {"notes": ["Where the gap without exact exchange is narrow or closed, as it is here, HSE06's electronic permittivity can be far off."]}, "run_times": {"this_property": ["HSE06 single point (10 atoms, 36 k-points): 21 s on 16 vCPUs (AMD EPYC).", "HSE06 DFPT permittivity and Born charges with their ground state (10 atoms, 36 k-points, further k-points of its own for the field's response): 3.2 min on 32 vCPUs (Intel Xeon).", "Together these used 1.8 vCPU-hours."]}}